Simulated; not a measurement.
{"formula": "Ca3Pd2Au2", "space_group": "C2/m", "property": "electric field gradients and quadrupole couplings", "method": {"name": "r²SCAN", "program": "our DFT code", "known_error": "These runs use's own PAW data, which differ from the ground state's."}, "notes": ["The gradients are for atoms at rest. Vzz is the tensor's principal value of largest size. A coupling is the size of eQVzz/h, for the isotope's tabulated quadrupole moment Q (Stone, IAEA, INDC(NDS)-0833, 2021). A site's number counts its element's sites in the structure's order.", "Spin–orbit coupling is left out, which can move the gradients at and beside Au. In our tests it moved some heavy elements' by next to nothing, and Bi's in Bi₂Se₃ by over half."], "caution": "Some of these results are doubtful; see the notes after them.", "structure": {"cell": {"a": 9.977, "b": 4.22, "c": 7.396, "beta": 92.61}, "sites": [["Ca", "2a", 0, 0, 0], ["Ca", "4i", 0.3674, 0, 0.6419], ["Pd", "4i", 0.0834, 0, 0.6458], ["Au", "4i", 0.3043, 0, 0.133]], "relaxed_in": "r²SCAN", "starting_structure": "a calculated one from the Alexandria database"}, "values": {"sites": {"Ca1": {"Vzz_1e21_V_per_m2": -3.48, "asymmetry": 0.14, "isotope": "43Ca", "quadrupole_coupling_size_MHz": 3.43, "highest_NQR_line_MHz": 0.735}, "Ca2": {"Vzz_1e21_V_per_m2": 2.7, "asymmetry": 0.32, "isotope": "43Ca", "quadrupole_coupling_size_MHz": 2.67, "highest_NQR_line_MHz": 0.566}, "Pd": {"Vzz_1e21_V_per_m2": 14.9, "asymmetry": 0.31, "isotope": "105Pd", "quadrupole_coupling_size_MHz": 237, "highest_NQR_line_MHz": 69.9}, "Au": {"Vzz_1e21_V_per_m2": 24.0, "asymmetry": 0.06, "Vzz_axis": "at 85° to its shortest bond (to Pd)", "isotope": "197Au", "quadrupole_coupling_size_MHz": 317, "highest_NQR_line_MHz": 159}}}, "ground_state": {"method": "r²SCAN", "program": "our DFT code", "energy_above_hull_meV_per_atom": 109, "magnetic_order": "none"}, "notes_on_the_results": {"notes": ["By Löwdin's projections in our DFT code, Au's d orbitals hold 9.72 electrons, and dxy + dx²−y² − (dxz + dyz)/2 − dz² is +0.01, with z along the axis of Vzz. These counts move charge from anions to cations, so they compare only between sites with like neighbours, and to about 0.03 electron. A positive imbalance makes Vzz more positive, but uneven p orbitals, which aren't counted, often outweigh it.", "The gradient at Pd is what is left of large parts that cancel. In our repeats of gradients over 0.3 × 10²¹ V/m² that passed our other checks, our DFT code's and VASP's sizes differed by over a quarter at 3 of 36 sites of Pd.", "The gradient at Au is less sure than the known error says. Those of linear gold(I) were 11 to 38% too small, and those of square-planar gold(III) up to 1.9 mm/s off, most of all where the measured one is near zero.", "At Ca1, Ca2 and Pd, a coarser mesh of k-points may change the gradient by up to a quarter, or by 0.04 × 10²¹ V/m² where it is small."]}, "run_times": {"this_property": ["Our DFT code, r²SCAN single point with electric field gradients (7 atoms, 2,700 k-points): 32 s on 16 vCPUs (Intel Xeon).", "Our DFT code, r²SCAN single point with electric field gradients on a coarser k-mesh as a check (7 atoms, 1,344 k-points): 2.4 min on 4 vCPUs (Intel Xeon).", "Our DFT code, r²SCAN single point (7 atoms, 576 k-points): 8 s on 16 vCPUs (AMD EPYC).", "Together these used 20 vCPU-minutes."]}}